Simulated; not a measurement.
{"fragment": "Mo(cyclo[CCHCHCHCH])Cp", "formula": "MoC10H9", "abbreviations": {"Cp": "cyclopentadienyl, C5H5"}, "face": "tetragonal MoSi₂(112)", "about": "Part of a network of reactions for the thermal atomic layer deposition of MoSi2 on itself. The slab was cut from the crystal at rev-vdW-DF2's lattice (a = 3.215, c = 7.867 Å), and is 8.3 Å thick, with its lowest 57% of atoms held and Si outermost. In rev-vdW-DF2 it had the lowest surface energy of 19 endings of 9 low-index faces that aren't polar, each in its smallest cell, at chemical potentials midway between those of the film's equilibria with its two neighbouring solids. In rev-vdW-DF2's tests of this slab with Cl, CO and an adatom, a finer k-mesh than the energies' moved an energy of adsorption by up to 0.02 eV (1.8%), a wider cell (where the site was the same) by 0.03 eV (2.3%), and more held layers by 0.09 eV (7.4%), where the percentages are of those energies' mean size. Its outer atoms shift off their symmetric places, in patterns that lie within 0.02 eV a cell of one another. The film is taken to be this form of the crystal, though it may grow in another, or be amorphous.", "method": "Plane-wave PAW DFT. rev-vdW-DF2 made the structures and vibrations, from starts that learned potentials proposed, and r²SCAN+rVV10, optB88-vdW and RPBE are single points on those structures. optB88-vdW is close kin to rev-vdW-DF2, so their agreement shows little, and RPBE has no dispersion, so it binds large fragments too weakly. A star marks what is adsorbed. Each fragment is alone in its cell on a clean face, where a film that grows is crowded and rough. Energies are electronic, with no zero-point energy unless they say so. The slab is Mo32Si80, with its lowest 64 atoms held, in a cell of 1.65 nm² by 27.5 Å, with a dipole correction. Its k-mesh is 2×2 shifted for structures and 2×2 shifted for energies, which are extrapolated from a Gaussian smearing of 0.2 eV. Each energy had a search for lower electronic states. rev-vdW-DF2's also tested for a magnet, and the other methods have spin only where it found one. Free molecules and solids were relaxed in rev-vdW-DF2 too, in cells and meshes of their own, and each method has one cutoff for them and the slab. Atoms count as bonded within 1.22 times the sum of their covalent radii plus 0.1 Å, and hollows of different stacking aren't told apart. Wavenumbers are with the slab held still, so by the reduced mass the stretch of a bond to one of its atoms is too low, by up to about half where that atom is much the lighter.", "search": "The learned potential PET-MAD relaxed 112 starts, which were made by docking it at random sites. It then tried 96 changes to the lowest. Another learned potential relaxed 144 more starts. DFT relaxed 5 of the proposed structures. Its state came from none of those searches' starts, but from a second search or a saddle's descent.", "known_errors": ["Against 9 binding energies of H, O and small molecules on Ru, Rh and Ir, derived from measurements, the mean absolute error was 0.33 eV (29% of the mean size) in rev-vdW-DF2, 0.49 (43%) in r²SCAN+rVV10, 0.33 (29%) in optB88-vdW and 0.29 (25%) in RPBE. In rev-vdW-DF2, all of them were too strong. RPBE's error is mostly that of NH₃ and two alkanes, which it binds too weakly or not at all. In rev-vdW-DF2, 7 differences between them of over 0.2 eV (0.61 on average) were 25% off, and 100% had the right sign. So rev-vdW-DF2 missed our pass mark (0.2 eV and 25%, with differences under 50% off and 85% right in sign). Trends between faces are barely tested. No measured case had a halogen, a precursor or a large ligand, or was on Mo or a compound.", "In all 26 whole reactions that were checked against tabulated enthalpies (of metal halides, carbonyls and RuO₄), all four methods put the way from the gaseous precursor to the film too far uphill, by a mean 1.6 to 1.9 eV a molecule (47% to 57% of the mean size). Their spread doesn't show this error, and how it's shared among the steps is unknown.", "A random 75 early fragments were searched again, about three times as hard and from another seed. In rev-vdW-DF2 that found a state over 0.1 eV lower (3% of a mean formation energy) in 6 of them, by at most 0.8 eV. The larger ones among them had had about 50 to 65 starts on PET-MAD, where later ones have 112."], "first_starts_that_became_something_else_on_PET-MAD": {"Mo([CH]1[CH][CH][C]([CH]2[CH][CH][CH][CH]2)[CH]1)*": 8, "MoH(cyclo[CCHCHCHCH])2*": 1}, "formation_energy_eV": {"reaction": "Mo(solid) + 10 CH4(g) → Mo(cyclo[CCHCHCHCH])(Cp)* + 15.5 H2(g)", "rev-vdW-DF2": 9.75, "r²SCAN+rVV10": 11.04, "optB88-vdW": 9.78, "RPBE": 12.56, "range": "2.81 eV, 26% of their mean size (1.29 eV without RPBE)", "signs": "agree"}, "in_rev-vdW-DF2": {"bonded": "Mo to 2 Mo and 5 Si; C to 1 Si (×3)", "bonds_to_the_slab_Å": {"Mo1–Si(s)": [2.6, 2.61, 2.64, 2.77, 2.81], "Mo1–Mo(s)": [3.36, 3.38], "C12–Si(s)": [1.85], "C13–Si(s)": [1.99], "C19–Si(s)": [1.99]}, "own_bonds_Å": {"Mo1–C2": 2.34, "Mo1–C4": 2.36, "C2–C4": 1.42, "Mo1–C6": 2.34, "C4–C6": 1.42, "Mo1–C8": 2.32, "C6–C8": 1.43, "Mo1–C10": 2.32, "C2–C10": 1.43, "C8–C10": 1.43, "Mo1–C12": 2.41, "C12–C13": 1.54, "C13–C15": 1.5, "C15–C17": 1.35, "C12–C19": 1.54, "C17–C19": 1.5}, "bader_charge_e": -1.45, "bader_charges_e": {"Mo1": 0.76, "C2": -0.13, "C4": -0.09, "C6": -0.13, "C8": -0.14, "C10": -0.14, "C12": -0.86, "C13": -0.53, "C15": -0.05, "C17": -0.05, "C19": -0.53}, "work_function_eV": {"clean": 4.59, "with_it": 3.88}, "d_band_centre_of_the_bonded_atoms_when_clean_eV": -0.28, "largest_move_of_a_slab_atom_Å": 0.3, "poses_and_their_eV_above_it_on_the_structures_mesh": [["Mo to 2 Mo and 5 Si; C to 1 Si (×3)", 0.0], ["Mo to 1 Mo and 5 Si; C to 1 Si", 0.21], ["Mo to 1 Mo and 4 Si; C to 1 Mo; C to 1 Si", 0.36], ["Mo to 2 Mo and 5 Si; C to 1 Si (×2)", 0.75]], "structure_Å": "Mo1 0.00 0.00 1.03; C2 -0.64 0.98 3.05; H3 -1.57 1.53 3.17; C4 -0.43 -0.40 3.32; H5 -1.18 -1.10 3.67; C6 0.93 -0.71 3.05; H7 1.40 -1.68 3.16; C8 1.59 0.50 2.64; H9 2.65 0.62 2.45; C10 0.62 1.55 2.64; H11 0.81 2.60 2.44; C12 -1.70 -1.69 1.26; C13 -3.11 -1.32 1.79; H14 -3.14 -0.45 2.46; C15 -3.56 -2.59 2.44; H16 -4.56 -2.71 2.86; C17 -2.61 -3.54 2.44; H18 -2.73 -4.54 2.85; C19 -1.34 -3.09 1.79; H20 -0.47 -3.13 2.47; Si(s) 0.03 0.05 -1.74; Mo(s) 0.79 -2.40 -1.19; Mo(s) -2.41 0.81 -1.19; Si(s) -1.50 -1.48 -0.57; Si(s) 1.66 1.68 -0.49; Si(s) 2.26 -0.78 -0.01; Si(s) -0.79 2.27 0.00; Si(s) -4.09 -0.80 0.14; Si(s) -0.81 -4.07 0.14"}, "doubts": ["Some of these results are doubtful; see the notes after them."], "notes_on_the_results": {"doubts": ["It has a ring that lies on the slab, and holds its Mo by only one carbon, so it's well on the way to splitting.", "In DFT 1 of its 5 starts didn't stay whole, and the lowest of those became Mo(cyclo[CCHCHCHCH])* + (Cp)*, so this minimum may be a high and short-lived one, whose energy is no guide to how strongly the face binds it."]}, "run_times": ["a search for a fragment's poses with the learned potential PET-MAD (132 atoms): 1,620 s on 16 vCPUs (Intel Xeon).", "relaxations with a learned potential, and not DFT (132 atoms): 33 s on one shared H100.", "rev-vdW-DF2 relaxation of a slab, 6 runs (112 to 132 atoms): 64 to 3,345 s each on 16 vCPUs (AMD EPYC, Intel Xeon).", "rev-vdW-DF2 single point on a slab, with a search for lower electronic states, 3 runs (112 to 132 atoms): 41 to 309 s each on 16 vCPUs (AMD EPYC).", "r²SCAN+rVV10 single point on a slab, with a search for lower electronic states, 2 runs (112 to 132 atoms): 120 to 129 s each on 16 vCPUs (AMD EPYC).", "optB88-vdW single point on a slab, with a search for lower electronic states, 2 runs (112 to 132 atoms): 40 to 52 s each on 16 vCPUs (AMD EPYC).", "RPBE single point on a slab, with a search for lower electronic states, 2 runs (112 to 132 atoms): 36 to 50 s each on 16 vCPUs (AMD EPYC).", "rev-vdW-DF2 force constants of an adsorbate by finite differences in the DFT code, 4 runs (132 atoms): 634 to 922 s each on 16 vCPUs (AMD EPYC, Intel Xeon)."]}